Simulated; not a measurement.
{"formula": "MgH2", "space_group": "P4_2/mnm", "property": "relaxed structure and ground state", "method": {"name": "AM05", "program": "VASP 6.6.1", "in_general": "The crystal is relaxed with density functional theory in VASP, a plane-wave PAW code, using AM05, a GGA functional, with spin. DFT starts from a learned potential's guess (PET-MAD or PET-OMat) where that lies near the starting structure, and from the starting structure too where the guess goes far. A few collinear magnetic orders are tried wherever a moment survives, and the relaxation keeps the starting symmetry unless such an order lowers it. All this is at 0 K, for perfectly ordered crystals, without zero-point energy, spin–orbit coupling, a Hubbard U or long-range dispersion forces. VASP gives the energies, forces and stresses, and our own optimiser moves the atoms and the cell, with the stress corrected for the finite cutoff.", "caveats": ["H₂ and N₂ may have been run in smaller boxes in this functional, which moves their energies by about 4 and 3 meV per atom."]}, "values": {"volume_Å3_per_atom": 10.19, "density_g_per_cm3": 1.43, "formation_energy_eV_per_atom": -0.126, "band_gap_eV": 3.5, "least_direct_gap_eV": 4.37, "magnetic_order": "none"}, "structure": {"cell": {"a": 4.503, "c": 3.016}, "sites": [["Mg", "2a", 0, 0, 0], ["H", "4f", 0.3049, 0.3049, 0]], "relaxed_in": "AM05", "starting_structure": "a measured one from the Crystallography Open Database", "before_relaxation": {"space_group": "P4_2/mnm", "cell": {"a": 4.517, "c": 3.021}, "sites": [["Mg", "2a", 0, 0, 0], ["H", "4f", 0.306, 0.306, 0]]}}, "measured": ["Measured at an unlisted temperature: a = 4.517 Å and c = 3.021 Å (Ellinger et al., Journal of the American Chemical Society 77, 2647, 1955; COD 4124639). The relaxed volume is 0.8% smaller. In the measured cell, the relaxed fractional coordinates put every atom within 0.01 Å of its measured place."], "notes_on_the_results": {"notes": ["Relaxed MgH₂: space group P4_2/mnm, 6 atoms in the primitive cell, 10.19 Å³ per atom, 1.43 g/cm³", "Neighbours: Mg has 6 H (2 at 1.94 and 4 at 1.95 Å) [MgH₆ octahedron, angles 79 to 101°]. H has 3 Mg (1 at 1.94 and 2 at 1.95 Å). The shortest Mg–Mg distance is 3.02 Å.", "Formation energy: −0.126 eV per atom, from hcp Mg (space group P6_3/mmc) and H₂ molecules.", "Magnetism: no moments survive from a start with parallel spins.", "Band gap (AM05): 3.50 eV, indirect, from a point near k = (0.15, 0.15, 0.07) to a point near k = (0.4, 0.4, 0.5). The least direct gap is 4.37 eV, at a point near k = (0.35, 0.35, 0.5). Here k is in the reciprocal axes of the conventional cell."]}, "run_times": {"this_calculation": ["VASP, AM05 single point, 2 runs (6 atoms): 10 s (72 k-points, spin-polarised, light settings) and 20 s (300 k-points) on 16 vCPUs.", "The learned potential PET-OMat, finite-difference Hessian to precondition DFT's relaxation (6 atoms): 10 s on 4 vCPUs (Intel Xeon).", "VASP, AM05 relaxation (6 atoms, 72 k-points, 2 steps): 14 s on 16 vCPUs (AMD EPYC).", "VASP, AM05 single point with band energies (6 atoms, 144 k-points, bands at 159 k-points): 21 s on 16 vCPUs (Intel Xeon).", "Together these used 18 vCPU-minutes."]}}